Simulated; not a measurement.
{"material": "amorphous SiO₂/largely crystalline HfO₂ with an oxide layer of 50% Ca and 50% Sn", "family": "dipole layers between amorphous silica and largely crystalline hafnia", "design": {"dopant": "Sn", "codopant": "Ca", "share": 50}, "added_cations_1e14_per_cm2": {"Ca": 3.63, "Sn": 3.63}, "method": "Learned potentials made this structure. NEP89 quenched the two films, and PET-MAD relaxed them, and then, with every mass set to 25 u, melted the middle of the stack at 5000 K, held it at 3200 K for 4.5 ps, cooled it to 1400 K in 9 ps and then to 100 K, and relaxed it. r²SCAN at 500 eV (PAW, Γ point, dipole correction) then relaxed it for up to 12 steps, towards 0.12 eV/Å. Atoms tagged 0 stayed where the potentials put them, and those tagged 2 moved as one body. The undoped stacks' and crystalline oxides' values were calculated beforehand in the DFT code, with the same PAW files. A threshold shift is the vacuum step of a blank, which is the same stack with a layer of HfO₂, less this stack's.", "check_against_measurements": "This method missed its check: for six elements, differences between mean shifts were 0.32 V off, where 0.25 was allowed and predicting no change gives 0.44. That supports a large change's direction, and not its size. The other quantities are unchecked. No measured shift was compared for Ca. No measured shift was compared for Sn.", "limits": "There is no silicon channel, gate metal or fixed charge, and the layer was put at the interface by hand. The potentials have no explicit long-range electrostatics. PET-MAD's energies favour large dipoles more than r²SCAN's do, so it probably exaggerates differences between layers. The slab's free faces can set its gap. The melt's height is fixed by an assumed volume for each oxide, which the added thickness mostly repeats.", "note": "This is one small glass. Its step scatters from glass to glass by 0.6 to 1.2 V, depending on the layer, so only the mean of many is a prediction. A state's shares are as the DFT code divides it among the atoms, and another division would give other shares.", "zero_of_the_shifts": "The blank only adds HfO₂ to HfO₂, which should shift nothing, yet its vacuum step lies 0.26 ± 0.05 V from that of the stack with no layer, for an unknown cause. So the zero of these shifts is unsure by about that much, and those from the blank were mostly more negative than the measured ones.", "threshold_shift_of_all_cells_V": {"mean": -0.522, "standard_error": 0.074, "cells": 123, "mean_from_the_stack_with_no_layer": -0.273}, "r2SCAN": {"vacuum_step_hafnia_less_silica_eV": 0.073, "slab_gap_eV": 2.69, "highest_filled_state_shares": {"Si": 0.0, "O": 0.94, "Hf": 0.06, "Sn": 0.0, "Ca": 0.0}, "lowest_empty_state_shares": {"Si": 0.04, "O": 0.6, "Hf": 0.04, "Sn": 0.31, "Ca": 0.02}, "threshold_shift_V": -0.469, "largest_force_left_eV_per_angstrom": 0.065, "dopants": {"Ca": {"effective_coordination_number": 4.75, "oxygen_bond_angstrom": 2.347, "share_of_its_oxygens_on_Si": 0.74, "share_of_its_oxygens_on_Hf": 0.32}, "Sn": {"effective_coordination_number": 4.99, "oxygen_bond_angstrom": 2.031, "share_of_its_oxygens_on_Si": 0.5, "share_of_its_oxygens_on_Hf": 0.39}}, "Si_O_Si_bridges": 40, "oxygens_on_one_Si": 16, "O_O_bonds": 0}, "structure_from_the_learned_potentials": {"cell_angstrom": [10.5, 10.5, 30.0], "elements": "Si O O Si Si Si Si O O Si Si O Si O O O O O O Si O O Si O O O O Si O Si O Si O O O O O O Si O O O Si O Si O Si Si O Si O Si Si O O Si O O O O O O O Si O Si O O O O O O O O O O Hf O O O O O O Hf Hf O Hf Hf Hf Hf O Hf O O Hf Hf Hf O O O O O O Hf Hf O O O O O O O Hf O O Hf O O O O O Hf O Hf O O O O O O O Hf O Hf O Hf Hf O O O Hf O Hf Hf Sn Ca Ca O O O Ca O O O Sn O O Sn Ca O O O O Sn", "tags": "11100111110010101000110110011010100010101011100001110010100110110111010111121121121111111211121121112122112111212211122121112212122112112111221111111111111111111111", "positions_angstrom": [[10.473, 1.9, 15.109], [4.201, 4.481, 10.723], [1.048, 8.947, 10.942], [3.596, 3.694, 6.659], [5.059, 10.08, 8.479], [6.226, 5.729, 15.953], [1.849, 6.263, 13.731], [8.903, 4.598, 13.763], [0.047, 2.514, 13.595], [0.459, 7.504, 11.409], [6.963, 6.134, 8.246], [6.933, 4.547, 8.537], [0.121, 10.328, 11.044], [4.485, 0.013, 5.269], [0.472, 0.321, 15.188], [4.47, 0.942, 7.783], [2.246, 3.333, 12.01], [0.477, 1.61, 7.926], [4.698, 9.013, 7.331], [1.615, 8.083, 7.118], [3.119, 5.706, 12.88], [9.969, 5.609, 9.369], [4.222, 6.594, 6.612], [10.436, 4.204, 11.549], [7.8, 3.61, 10.951], [10.227, 4.294, 7.268], [6.672, 10.283, 8.645], [5.476, 9.57, 11.378], [3.029, 0.873, 12.47], [5.058, 1.201, 6.266], [8.903, 1.756, 15.526], [3.952, 9.093, 5.867], [1.02, 1.171, 10.9], [4.401, 7.62, 5.331], [2.312, 8.982, 5.909], [0.42, 6.954, 7.045], [9.318, 7.481, 11.258], [8.428, 6.353, 7.544], [4.35, 3.216, 9.653], [5.656, 6.439, 7.354], [9.944, 10.27, 12.47], [4.059, 3.789, 8.207], [2.381, 1.841, 11.344], [3.351, 2.02, 10.088], [7.243, 3.26, 9.518], [4.502, 2.638, 5.815], [7.608, 0.792, 7.747], [0.862, 3.185, 7.743], [8.03, 2.126, 8.618], [7.663, 7.489, 11.081], [5.03, 5.666, 17.095], [0.596, 4.842, 10.226], [9.959, 5.845, 7.784], [2.048, 3.235, 6.643], [9.778, 10.381, 9.679], [10.395, 0.1, 8.18], [7.074, 6.974, 9.661], [1.39, 3.783, 9.17], [3.802, 5.15, 6.011], [4.626, 9.657, 9.988], [0.99, 7.469, 12.993], [8.996, 0.065, 7.317], [0.85, 5.032, 14.008], [3.54, 4.298, 12.193], [0.916, 9.347, 7.919], [10.271, 4.071, 13.155], [5.784, 2.548, 9.755], [6.976, 6.691, 12.336], [6.688, 1.162, 6.43], [1.306, 6.245, 10.774], [2.917, 7.122, 7.527], [7.038, 9.014, 11.262], [8.157, 10.009, 19.785], [1.449, 3.446, 20.024], [6.494, 8.126, 20.794], [6.884, 0.199, 24.731], [4.924, 3.242, 18.896], [1.411, 0.507, 20.563], [8.813, 5.975, 23.091], [8.626, 9.435, 17.051], [6.429, 4.174, 19.898], [10.078, 3.935, 22.35], [5.53, 5.831, 14.457], [8.506, 4.51, 19.115], [0.907, 6.948, 18.806], [6.662, 5.79, 21.949], [2.445, 9.662, 19.341], [5.624, 6.181, 20.344], [0.398, 2.321, 21.356], [5.411, 5.775, 23.601], [9.262, 7.699, 20.844], [5.721, 2.239, 21.819], [4.808, 8.185, 15.674], [3.724, 9.366, 23.559], [5.852, 9.907, 19.926], [10.482, 5.86, 21.854], [7.75, 7.553, 22.385], [3.943, 9.947, 20.882], [7.519, 6.287, 19.101], [5.775, 0.494, 12.104], [6.796, 4.776, 24.575], [1.614, 8.02, 20.514], [0.516, 7.476, 22.855], [5.644, 9.818, 23.541], [7.02, 2.338, 16.091], [4.229, 6.875, 21.613], [7.557, 2.642, 22.642], [7.27, 6.982, 16.086], [6.239, 1.482, 19.741], [2.727, 7.875, 18.151], [2.135, 2.438, 22.476], [10.11, 1.343, 18.229], [2.888, 0.51, 22.304], [6.209, 7.846, 23.711], [5.165, 2.687, 16.942], [8.424, 8.134, 18.848], [4.095, 2.41, 20.582], [6.529, 0.231, 21.924], [4.769, 4.062, 22.578], [7.665, 2.845, 17.991], [3.657, 6.507, 24.103], [3.063, 4.09, 21.398], [10.279, 5.538, 19.88], [8.329, 1.405, 19.175], [8.692, 9.232, 23.002], [10.036, 0.767, 22.446], [3.991, 4.902, 19.706], [9.048, 2.362, 24.681], [6.133, 0.474, 16.525], [1.984, 5.601, 22.069], [4.604, 1.253, 23.128], [1.251, 3.585, 17.907], [3.015, 2.54, 17.996], [8.326, 0.891, 23.562], [9.808, 4.282, 17.649], [10.406, 9.262, 21.725], [8.45, 4.018, 23.776], [9.091, 2.818, 20.279], [3.683, 0.669, 14.976], [0.272, 9.052, 18.764], [2.607, 7.634, 22.859], [1.602, 9.565, 22.607], [3.906, 0.978, 16.955], [0.01, 10.293, 17.18], [5.79, 7.67, 13.739], [6.901, 4.323, 12.821], [7.937, 0.379, 13.15], [6.432, 8.642, 18.314], [4.635, 8.607, 12.418], [4.591, 3.465, 13.096], [1.844, 9.831, 13.698], [9.78, 7.05, 17.68], [6.533, 2.061, 14.125], [1.917, 5.494, 17.573], [6.686, 9.049, 16.349], [2.054, 0.007, 17.452], [2.294, 7.028, 15.079], [4.712, 1.485, 13.493], [9.289, 5.597, 15.86], [0.914, 2.768, 16.085], [4.336, 10.264, 18.503], [6.986, 9.154, 14.332], [7.155, 4.42, 15.939], [3.488, 6.861, 16.666]]}, "structure_after_r2SCAN": {"cell_angstrom": [10.5, 10.5, 30.0], "elements": "Si O O Si Si Si Si O O Si Si O Si O O O O O O Si O O Si O O O O Si O Si O Si O O O O O O Si O O O Si O Si O Si Si O Si O Si Si O O Si O O O O O O O Si O Si O O O O O O O O O O Hf O O O O O O Hf Hf O Hf Hf Hf Hf O Hf O O Hf Hf Hf O O O O O O Hf Hf O O O O O O O Hf O O Hf O O O O O Hf O Hf O O O O O O O Hf O Hf O Hf Hf O O O Hf O Hf Hf Sn Ca Ca O O O Ca O O O Sn O O Sn Ca O O O O Sn", "tags": "11100111110010101000110110011010100010101011100001110010100110110111010111121121121111111211121121112122112111212211122121112212122112112111221111111111111111111111", "positions_angstrom": [[10.804, 1.576, 14.992], [4.225, 4.474, 10.689], [1.102, 8.86, 10.946], [3.596, 3.694, 6.659], [5.059, 10.08, 8.479], [6.584, 5.464, 15.97], [1.992, 6.151, 13.745], [9.11, 4.297, 13.806], [0.363, 2.32, 13.532], [0.533, 7.437, 11.468], [6.963, 6.134, 8.246], [6.933, 4.547, 8.537], [0.191, 10.256, 11.054], [4.485, 0.013, 5.269], [0.849, 0.012, 15.054], [4.47, 0.942, 7.783], [2.375, 3.261, 12.067], [0.477, 1.61, 7.926], [4.698, 9.013, 7.331], [1.615, 8.083, 7.118], [3.294, 5.638, 12.91], [10.005, 5.618, 9.375], [4.222, 6.594, 6.612], [10.54, 4.094, 11.545], [7.897, 3.643, 10.895], [10.227, 4.294, 7.268], [6.672, 10.283, 8.645], [5.56, 9.473, 11.382], [3.196, 0.818, 12.487], [5.058, 1.201, 6.266], [9.214, 1.423, 15.363], [3.952, 9.093, 5.867], [1.139, 1.066, 10.94], [4.401, 7.62, 5.331], [2.312, 8.982, 5.909], [0.42, 6.954, 7.045], [9.388, 7.379, 11.324], [8.428, 6.353, 7.544], [4.372, 3.201, 9.644], [5.656, 6.439, 7.354], [9.928, 10.177, 12.415], [4.059, 3.789, 8.207], [2.478, 1.767, 11.389], [3.392, 1.995, 10.091], [7.267, 3.269, 9.508], [4.502, 2.638, 5.815], [7.608, 0.792, 7.747], [0.862, 3.185, 7.743], [8.03, 2.126, 8.618], [7.744, 7.385, 11.085], [5.381, 5.415, 17.086], [0.617, 4.816, 10.23], [9.959, 5.845, 7.784], [2.048, 3.235, 6.643], [9.842, 10.365, 9.687], [10.395, 0.1, 8.18], [7.122, 6.951, 9.654], [1.39, 3.783, 9.17], [3.802, 5.15, 6.011], [4.683, 9.591, 10.0], [1.137, 7.37, 13.032], [8.996, 0.065, 7.317], [1.019, 4.895, 13.999], [3.667, 4.233, 12.184], [0.916, 9.347, 7.919], [10.485, 3.862, 13.15], [5.816, 2.554, 9.771], [7.038, 6.53, 12.284], [6.688, 1.162, 6.43], [1.362, 6.172, 10.818], [2.917, 7.122, 7.527], [7.108, 8.896, 11.284], [8.646, 9.553, 19.782], [1.884, 2.976, 19.974], [6.971, 7.635, 20.696], [7.346, -0.301, 24.683], [5.388, 2.712, 18.903], [1.878, 0.055, 20.502], [9.276, 5.476, 23.043], [9.039, 9.114, 17.045], [6.874, 3.649, 19.914], [10.54, 3.435, 22.302], [5.873, 5.593, 14.482], [8.94, 4.024, 19.107], [1.299, 6.537, 18.78], [7.116, 5.312, 21.892], [2.875, 9.23, 19.249], [6.059, 5.679, 20.292], [0.847, 1.815, 21.299], [5.874, 5.276, 23.553], [9.699, 7.22, 20.774], [6.188, 1.766, 21.791], [5.064, 7.916, 15.638], [4.186, 8.867, 23.511], [6.263, 9.459, 19.914], [10.954, 5.354, 21.818], [8.212, 7.054, 22.337], [4.372, 9.42, 20.825], [7.91, 5.788, 19.035], [5.903, 0.398, 12.07], [7.258, 4.277, 24.527], [1.988, 7.577, 20.464], [0.978, 6.976, 22.807], [6.106, 9.318, 23.493], [7.374, 2.06, 16.035], [4.673, 6.402, 21.54], [8.02, 2.142, 22.593], [7.649, 6.692, 16.114], [6.72, 0.995, 19.69], [3.189, 7.417, 18.2], [2.598, 1.939, 22.428], [10.611, 0.919, 18.09], [3.35, 0.01, 22.256], [6.672, 7.346, 23.663], [5.53, 2.314, 16.91], [8.775, 7.676, 18.85], [4.54, 1.872, 20.559], [6.991, -0.269, 21.876], [5.232, 3.562, 22.53], [8.064, 2.394, 17.937], [4.12, 6.007, 24.055], [3.499, 3.566, 21.361], [10.704, 5.065, 19.841], [8.796, 0.887, 19.017], [9.155, 8.733, 22.954], [10.499, 0.267, 22.398], [4.451, 4.364, 19.673], [9.511, 1.863, 24.632], [6.547, 0.14, 16.432], [2.447, 5.102, 22.02], [5.066, 0.753, 23.079], [1.658, 3.144, 17.839], [3.378, 2.06, 17.92], [8.788, 0.391, 23.514], [10.196, 3.848, 17.616], [10.861, 8.755, 21.708], [8.912, 3.518, 23.728], [9.55, 2.257, 20.18], [4.077, 0.384, 14.88], [0.801, 8.639, 18.621], [3.07, 7.134, 22.811], [2.065, 9.066, 22.559], [4.321, 0.561, 16.881], [0.486, 9.864, 17.042], [5.93, 7.464, 13.74], [7.115, 4.175, 12.849], [8.029, 0.169, 13.19], [6.832, 8.282, 18.261], [4.744, 8.534, 12.49], [4.774, 3.401, 13.021], [2.481, 9.543, 13.767], [10.145, 6.654, 17.684], [6.727, 1.962, 14.09], [2.29, 5.094, 17.489], [7.118, 8.726, 16.317], [2.535, -0.509, 17.258], [2.505, 6.874, 15.101], [4.906, 1.442, 13.443], [9.635, 5.243, 15.902], [1.261, 2.427, 15.982], [4.762, 9.916, 18.47], [7.278, 8.809, 14.297], [7.485, 4.138, 16.009], [3.801, 6.507, 16.604]]}, "run_times": ["melt and quench of 2 cells with the learned potential PET-MAD, 64 runs (164 atoms): 2,916 to 5,098 s each on 4 vCPUs (AMD EPYC, Intel Xeon).", "r²SCAN relaxation, 128 runs (164 atoms): 119 to 1,020 s each on 16 vCPUs (AMD EPYC, Intel Xeon).", "HSE06 single point, 2 runs (164 atoms): 821 to 843 s each on 16 vCPUs (Intel Xeon)."]}